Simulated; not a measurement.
{"formula": "Sc4CoNi2Au", "space_group": "R-3m", "property": "magnetic ground state among collinear orders", "method": {"name": "r²SCAN", "program": "dft", "known_error": "On metals of V to Ni other than oxides and halides in our tests, it told rightly whether a magnet has a net moment or is an antiferromagnet in 82 of 96, made strong magnets' net moments 14% too large on average, and gave moments to 13 of 22 that have no magnetic order. Its competing phases and elements may have used any of our builds. Put on one zero, their energies agreed within 0.13 meV per atom in nine of ten, but about one magnetic run in fifty ended in another state."}, "notes": ["The moments are spins alone, and a site's is that within a sphere whose radius is about 0.4 of its atom's shortest bond.", "A label such as Sc1 counts that element's sites, in the structure's order.", "The values with spin–orbit coupling rest on a further run, with no atom moved and the spins started along c. All the others leave it out.", "r²SCAN puts the magnetic metals Cr, Fe and Co too low in energy beside many of their compounds, so one that has been made can seem unstable, most of all where that element is among its competing phases.", "Plain r²SCAN's moments in the antiferromagnetic metals that we tested were about right where the measured ones are large, but 1 to 2 μB too high where those are about 2 μB or less. Plain r²SCAN also gives moments, small or large, to many metals that have no magnetic order."], "caution": "Some of these results are doubtful; see the notes after them.", "structure": {"cell": {"a": 4.545, "c": 22.425}, "sites": [["Sc", "6c", 0, 0, 0.1198], ["Sc", "6c", 0, 0, 0.3712], ["Co", "3a", 0, 0, 0], ["Ni", "6c", 0, 0, 0.253], ["Au", "3b", 0, 0, 0.5]], "relaxed_in": "r²SCAN", "starting_structure": "a calculated one from the Alexandria database"}, "values": {"magnetic_order": "antiferromagnetic", "kind_of_order_is_decided_in_this_method": true, "net_moment_μB_per_formula_unit": 0.0, "site_moments_μB": {"Sc1": [0.09, -0.09], "Sc2": [0.13, -0.13], "Co": [1.41, -1.41], "Ni": [0.46, -0.46]}, "with_spin_orbit": {"sizes_of_spin_moments_μB": {"Co": 1.42, "Ni": 0.47}}, "without_it_on_the_same_k_points": {"sizes_of_spin_moments_μB": {"Co": 1.42, "Ni": 0.47}}, "list_of_orders": [{"order": "the ground state's order (spins opposed in none of the Co–Co pairs at 4.54 Å and all at 7.90 Å)", "energy_meV_per_magnetic_atom": -101}, {"order": "spins opposed in 2/3 of the Co–Co pairs at 4.54 Å and 1/3 at 7.90 Å", "energy_meV_per_magnetic_atom": -36}, {"order": "parallel spins", "energy_meV_per_magnetic_atom": 0}, {"order": "spins opposed in 2/3 of the Co–Co pairs at 4.54 Å and 2/3 at 7.90 Å", "energy_meV_per_magnetic_atom": 15.1}]}, "ground_state": {"method": "r²SCAN", "program": "dft", "energy_above_hull_meV_per_atom": 31}, "notes_on_the_results": {"notes": ["By their coarse meshes of k-points, the list's energies can be several meV off.", "Spins are parallel out to 7.87 Å, and opposed in all of the Co–Co pairs at 7.92 Å and in none at 9.09 Å. The spins form alternating (001) layers, 7.5 Å apart.", "This is the lowest state found from five collinear starts. The list's distances and energies, per Co, are from rougher runs with fewer k-points, on the structure relaxed from parallel spins. With the two compared states relaxed and with the full k-points, this state lies 98 meV per Co below parallel spins. The list leaves out the state without moments, which lies at +135."]}}